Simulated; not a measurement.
{"formula": "ScHfGe2", "space_group": "Amm2", "property": "surface energy and work function", "of": {"face": "(1 1 1)", "terminations": ["Ge, with Hf at 0.11 Å beneath it as cut", "Ge, with Sc at 0.12 Å beneath it as cut"]}, "method": {"name": "r²SCAN on a slab", "program": "dft", "known_error": "In our r²SCAN tests, work functions were 0.2 eV too low on average and up to 0.7 (37 faces of 16 crystals), and five elements' mean surface energies within 21% of measurement; compounds' are untested."}, "notes": ["The surface stress is rough: in our test on one face of a metal, it went from 0.8 to 1.9 N/m with the mesh and the thickness.", "The cut breaks 10.6 Hf–Ge (2.75 to 2.99 Å), 10.6 Sc–Ge (2.75 to 3.02 Å), 10.6 Sc–Hf (3.34 to 3.55 Å) and 3.5 Ge–Ge (2.67 Å) bonds per nm², for the two new faces together.", "The slab's two sides differ, so its energy and stress are their means, and any pair of numbers is in the order of the terminations.", "The slab is bare and stoichiometric. A learned potential (PET-OMat) chose its cut and starting positions, from which r²SCAN relaxed it, with its middle held. A reconstruction may have been missed, and no other thickness was tried.", "The values leave out spin–orbit coupling."], "structure": {"cell": {"a": 3.825, "b": 3.858, "c": 10.044}, "sites": [["Sc", "2a", 0, 0, 0], ["Hf", "2b", 0.5, 0, 0.2731], ["Ge", "2a", 0, 0, 0.7308], ["Ge", "2b", 0.5, 0, 0.5452]], "relaxed_in": "r²SCAN", "starting_structure": "a calculated one from the Alexandria database", "slab": {"atoms": 24, "thickness_A": 15.7, "surface_cell": {"a": 5.38, "b": 5.43, "gamma": 75.2}}}, "values": {"mean_surface_energy_J_per_m2": 1.18, "work_function_eV": [4.15, 4.14], "mean_tensile_surface_stress_averaged_over_directions_N_per_m": 2.3, "outer_atoms_move_out_from_slab_middle_A": [{"Ge": 0.14}, {"Ge": 0.1}]}, "ground_state": {"method": "r²SCAN", "program": "dft", "energy_above_hull_meV_per_atom": 6, "magnetic_order": "none"}, "run_times": {"this_property": ["The learned potential PET-OMat, first guess at the structure, which DFT may not use (4 atoms): 9 s on 4 vCPUs (AMD EPYC).", "The learned potential PET-OMat, screening and relaxations of candidate slabs, 3 runs (at most 112 atoms): from 34 s (1 face) to 2.0 min (13 faces) on 16 vCPUs (AMD EPYC), summing to 3.3 min.", "r²SCAN relaxation in a fixed cell, 4 runs (cell with vacuum): from 15 s (12 atoms, 100 k-points, 4 steps) to 2.5 min (24 atoms, 49 k-points, 5 steps) on 16 vCPUs, summing to 4.1 min.", "r²SCAN single point, 4 runs (cell with vacuum): from 14 s (12 atoms, 210 k-points) to 84 s (16 atoms, 196 k-points) on 16 vCPUs, summing to 3.0 min.", "r²SCAN single point, 3 runs (4 atoms): from 49 s (3,332 k-points) to 99 s (2,750 k-points) on 4 vCPUs (Intel Xeon), summing to 3.7 min.", "Together these used 3.0 vCPU-hours.", "These runs were for 4 cuts of its faces together."]}}